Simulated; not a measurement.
{"formula": "Fe2N", "space_group": "P-1", "property": "magnetocrystalline anisotropy and orbital moments", "method": {"name": "r²SCAN with spin–orbit coupling, in the projected form, by second variation, summed by tetrahedra, without the spins' canting", "program": "dft", "known_error": "On 20 ferromagnetic metals in our tests, given their measured structures and orders, it had the measured easy direction for 16 and the anisotropy constant within a factor of two for 10, but another order can reverse its sign. r²SCAN has no unique form for spins that can tilt. On 60 random magnets with small cells, in the DFT code but with smearing, older PAW data and coarser k-meshes, the spin–orbit part in its multicollinear form, which we trust less, differed from the projected form's by a median of 21%, and had the other sign for 6."}, "notes": ["In the calculated order, spins are parallel out to 2.70 Å, and opposed in all of the Fe3–Fe4 pairs at 2.72 Å and in none of the Fe1–Fe4 pairs at 2.76 Å. An element's sites are numbered as they come in the structure. The real crystal's pattern can be another.", "The anisotropy field is 2K/M, the magnetic hardness is √(K/μ₀M²), and the bound on the energy product is for a coercivity as large as that field.", "The remaining notes are on the crystal's structure and ground state.", "r²SCAN can give a metal moments that are too large, or that the real one lacks, and can choose the wrong order."], "structure": {"cell": {"a": 4.421, "b": 4.931, "c": 5.632, "alpha": 87.57, "beta": 89.12, "gamma": 89.86}, "sites": [["Fe", "2i", 0.2328, 0.0753, 0.1154], ["Fe", "2i", 0.239, 0.612, 0.8837], ["Fe", "2i", 0.2585, 0.5782, 0.3836], ["Fe", "2i", 0.2645, 0.073, 0.6258], ["N", "2i", 0.0036, 0.2587, 0.3777], ["N", "2i", 0.4965, 0.7352, 0.1419]], "relaxed_in": "r²SCAN", "starting_structure": "a calculated one from the Materials Project"}, "values": {"anisotropy_constant_MJ_per_m3": 1.02, "anisotropy_energy_meV_per_magnetic_atom": 0.097, "easy_axis": "[0.51 1 −0.66]", "hard_axis": "[0.43 0.65 1]", "direction_is_clear_of_the_k_point_error": true, "anisotropy_field_T": 2.1, "magnetic_hardness_parameter": 0.95, "bound_on_the_energy_product_kJ_per_m3": 282, "spin_magnetisation_T": 1.19, "orbital_moments_μB": {"spins along [0.51 1 −0.66]": {"Fe4": 0.052, "Fe2": 0.048, "Fe1": 0.055, "Fe3": 0.06, "N2": 0.004}, "spins along [1 −0.45 −0.03]": {"Fe4": 0.042, "Fe2": 0.046, "Fe1": 0.054, "Fe3": 0.039, "N2": 0.001}}}, "measured": ["Measured on Fe2N (ζ, Pbcn): saturation moment per atom 0.033 μB (0 K)."], "ground_state": {"method": "r²SCAN", "program": "dft", "energy_above_hull_meV_per_atom": 88, "magnetic_order": "ferrimagnetic"}, "notes_on_the_results": {"notes": ["Spin–orbit coupling is added to the collinear state by second variation. In r²SCAN the spin moments within atomic spheres are Fe4 2.80, Fe2 2.74, Fe1 2.91, Fe3 −2.42, N1 0.03, N2 0.10 μB.", "The easiest direction is [0.51 1 −0.66]. Spins along [1 −0.45 −0.03] cost 0.097 meV per magnetic atom more, and along [0.43 0.65 1], the hardest, 0.138. The barrier between the first two is K = 1.02 MJ/m³, to within about 0.02 from the k-points and how they are summed.", "In meV per magnetic atom, the energy along [1 −0.45 −0.03] less that along [0.51 1 −0.66] is made of +0.121 from spin–orbit coupling in second variation with smearing, +0.003 from removing the smearing and −0.026 from the dipolar fields between the atoms (without a sample's shape). Half the change in each element's spin–orbit energy is Fe +0.121, N +0.000. That splits what two elements cause together equally between them, and would add up to the first part if second order were exact.", "Orbital moments are means over a site's atoms, projected on orthogonalised (Löwdin) atomic orbitals, in second variation, and positive where parallel to the atom's spin.", "The dipolar part is summed over the spin density of the run without spin–orbit coupling. It leaves out each atom's field on itself, taking an atom to be all the points that lie nearest to it. With touching spheres as the atoms, it would be −0.025 meV per magnetic atom, in place of −0.026.", "In its projected form, r²SCAN sees the spin density only along the direction that is being tested, so a tilt of the spins away from that direction has no exchange field. Symmetry lets the spins cant when they lie along some of these directions. The projected form leaves out the energy of that canting, which can exceed the whole anisotropy, and reverse its sign.", "The finest k-mesh has 2,560 points. The directions' energies are summed on it by tetrahedra, which have no smearing but converge more slowly with the k-mesh. The density, the spin and orbital moments and the elements' shares have a Gaussian smearing of 0.1 eV. The PAW data and the cutoff, of 561 eV, are the defaults of the DFT code.", "The anisotropy is for 0 K, and includes the dipolar energy. We haven't tested the orbital moments against measurements. The anisotropy belongs to the distorted crystal, and can be quite different in space group Pbcn, with which the relaxation began.", "The remaining notes are on the crystal's structure and ground state.", "The crystal's relaxation began in space group Pbcn with 12 atoms in the primitive cell, and didn't keep that symmetry."]}, "run_times": {"this_property": ["r²SCAN single point (12 atoms, 320 k-points, spin-polarised): 44 s on 8 vCPUs (Intel Xeon).", "NumPy and SciPy, dipolar sum over the spin density: 4 s on 8 vCPUs (Intel Xeon).", "r²SCAN single point with force-theorem magnetic anisotropy, continued from the converged state (12 atoms, 320 k-points, 2,560-point k-mesh for the non-self-consistent bands, spin-polarised): 7.8 min on 8 vCPUs (Intel Xeon).", "Together these used 69 vCPU-minutes."]}}